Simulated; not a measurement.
{"formula": "Sc2CrVO6", "space_group": "R3", "property": "band gap", "method": {"name": "HSE06, without phonons or spin–orbit coupling", "program": "dft", "known_error": "In our tests on 44 magnetic insulators of 3d metals, HSE06 missed the measured gap, mostly an edge of absorption, by 0.7 eV on average, and was usually too wide."}, "notes": ["Whether the gap is direct is judged in the zone of the magnetic cell, which is twice as large as the crystal's primitive cell and folds its bands.", "Excitations within a partly filled d shell can absorb light far below this gap.", "The remaining notes are on the crystal's structure and ground state.", "r²SCAN+U can choose the wrong magnetic order, or give one to a crystal that really has none."], "structure": {"cell": {"a": 5.179, "c": 13.836}, "sites": [["Sc", "3a", 0, 0, 0], ["Sc", "3a", 0, 0, 0.4997], ["Cr", "3a", 0, 0, 0.7069], ["V", "3a", 0, 0, 0.2096], ["O", "9b", 0.0454, 0.6911, 0.7779], ["O", "9b", 0.0473, 0.3572, 0.2791]], "relaxed_in": "r²SCAN+U (U = 1 eV on Cr and 1 eV on V)", "starting_structure": "a calculated one from the Alexandria database"}, "values": {"band_gap_eV": 3.18, "gap_type": "direct", "least_direct_gap_eV": 3.18, "sizes_of_the_largest_moments_within_atomic_spheres_μB": {"Cr": 2.45, "V": 1.52}}, "ground_state": {"method": "r²SCAN+U", "program": "dft", "energy_above_hull_meV_per_atom": 36, "band_gap_eV": 1.64, "magnetic_order": "antiferromagnetic"}, "run_times": {"this_property": ["HSE06 single point with band energies (20 atoms, 32 k-points, bands at 4 k-points, spin-polarised): 1.9 min on 16 vCPUs (AMD EPYC)."]}}